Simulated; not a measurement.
{"guest": "Mn", "face": "Cu(111)", "about": "Mn in place of Cu, from the face inwards. That bears on whether it gathers at the face of a growing film of Cu, or is buried in it.", "method": "Plane-wave PAW DFT in VASP 6.6.1, with its usual datasets at 450 eV. rev-vdW-DF2 made the structures, from the proposals of the learned potential PET-MAD. RPBE, BEEF-vdW and r²SCAN+rVV10 are single points on those, with all lengths scaled to each one's own lattice. The face is an ideal one, in a small cell with no other defect, and energies are electronic unless they say otherwise. The slab is Cu54, 10.4 Å thick with its lowest 18 atoms held, in a cell of 0.51 nm² by 23.9 Å. Its k-mesh is 3×3 for structures and 7×7 for energies, which are extrapolated from a Gaussian smearing of 0.2 eV, and have a dipole correction. The guest's runs have spin, starting with a moment on the guest or from another method's orbitals, and rev-vdW-DF2's nonlocal term has its form for spin. Against rev-vdW-DF2's, lengths are +2.0% in RPBE, +1.6% in BEEF-vdW, -1.0% in r²SCAN+rVV10. The guest is counted from a free Mn atom, in the gas, and the atom that it replaces from solid Cu.", "search": "One Cu atom was replaced in each of 3 of its planes. At each site, PET-MAD relaxed 32 starts up to 1.5 Å off the site, and DFT the lowest one or two that stayed within 2.4 Å of it and left the other atoms on theirs. Any structure in which whole planes of the film had slid was set aside, even if lower, since these values are for the unfaulted film. The guest may be lower between the atoms, on top of the face, or where a neighbour has filled the site, none of which is sought here, and nor is any barrier.", "known_errors": ["Our check against measurements, mostly quoted ones, had only lone atoms in pure metals, with no halogen and only two on a lattice site. It added the interstitials' zero-point energies. For the deepest H's energy against the enthalpy of solution in the bulk, in 14 cases (H), rev-vdW-DF2 was off by a mean 0.11 eV (24% of their mean size), and by 21% in the changes between them, which met our mark. The first figure is 42% in RPBE, 52% in BEEF-vdW and 23% in r²SCAN+rVV10. For the face's state against the deepest, beside the enthalpy of segregation, in 15 cases (C, S, Si and H), rev-vdW-DF2 was off by a mean 0.29 eV (23% of their mean size), and by 56% in the changes between them, which missed our mark. The first figure is 25% in RPBE, 25% in BEEF-vdW and 30% in r²SCAN+rVV10. Those on a lattice site were off by 0.70 eV (50%) and 0.75 eV (79%), against measurements that we had marked beforehand as weak.", "In random samples, the differences between a case's states and tops moved by a mean 0.01 eV (1% of their mean size) and at most 0.10 eV, in 174 cases, with two more k-points each way in rev-vdW-DF2. Lone atoms' formation energies then moved by a mean 0.01 eV (1% of their mean size) and at most 0.14 eV, in 171 cases. The Bader charges' grid wasn't tested.", "Our DFT code, a second code with its own datasets, differed on the energies between states and tops by a mean 0.02 eV (1% of their mean size) and at most 0.14 eV, in 122 cases, and in r²SCAN+rVV10 by a mean 0.02 eV (1% of their mean size) and at most 0.15 eV, in 122 cases. It didn't repeat the formation energies.", "On lattice sites, a larger slab moved those differences in rev-vdW-DF2 by a mean 0.11 eV (13% of their mean size) and at most 0.53 eV, in 18 cases, and the formation energies by a mean 0.09 eV (5% of their mean size) and at most 0.59 eV, in 20 cases.", "Between the atoms, a larger slab moved those differences in rev-vdW-DF2 by a mean 0.08 eV (4% of their mean size) and at most 0.37 eV, in 9 cases, and the formation energies by a mean 0.05 eV (4% of their mean size) and at most 0.20 eV, in 9 cases.", "With three times the starts, on the same potential, 1 of 119 states and 1 of 15 tops were new or over 0.05 eV lower."], "sites": [{"site_under_the_outermost_atoms_Å": 0.0, "the_guest_lies": "in the site", "formation_energy_eV": {"rev-vdW-DF2": -3.39, "RPBE": -2.91, "BEEF-vdW": -2.93, "r²SCAN+rVV10": -3.49, "range": "0.58 eV, 18% of their mean size", "signs": "agree"}, "energy_over_that_at_4.1_Å_eV": {"rev-vdW-DF2": 0.04, "RPBE": 0.05, "BEEF-vdW": 0.05, "r²SCAN+rVV10": -0.13, "range": "0.18 eV, of values near zero", "signs": "differ"}, "in_rev-vdW-DF2": {"move_off_the_site_Å": 0.17, "height_over_the_clean_face's_outermost_atoms_Å": 0.17, "nearest_neighbours_Å": {"Cu": [2.57, 2.57, 2.57, 2.57, 2.57, 2.57, 2.66, 2.66, 2.66]}, "bader_charge_e": 0.53, "largest_move_of_a_film_atom_Å": 0.02, "change_of_the_cell's_moment_μB": 4.1, "it_and_its_neighbours_Å": "Mn 0.00 0.00 0.17; Cu 2.57 0.00 0.00; Cu 1.28 2.22 0.00; Cu 1.28 -2.22 0.00; Cu -1.28 -2.22 0.00; Cu -2.57 0.00 0.00; Cu -1.28 2.22 0.00; Cu 0.00 -1.47 -2.05; Cu -1.27 0.73 -2.05; Cu 1.27 0.73 -2.05"}}, {"site_under_the_outermost_atoms_Å": 2.1, "the_guest_lies": "in the site", "formation_energy_eV": {"rev-vdW-DF2": -3.4, "RPBE": -2.94, "BEEF-vdW": -2.95, "r²SCAN+rVV10": -3.35, "range": "0.46 eV, 15% of their mean size", "signs": "agree"}, "energy_over_that_at_4.1_Å_eV": {"rev-vdW-DF2": 0.03, "RPBE": 0.02, "BEEF-vdW": 0.03, "r²SCAN+rVV10": 0.01, "range": "0.02 eV, of values near zero", "signs": "too near zero to tell"}, "in_rev-vdW-DF2": {"move_off_the_site_Å": 0.06, "height_over_the_clean_face's_outermost_atoms_Å": -2.0, "nearest_neighbours_Å": {"Cu": [2.54, 2.54, 2.54, 2.56, 2.56, 2.56, 2.56, 2.56, 2.56, 2.6, 2.6, 2.6]}, "bader_charge_e": 0.56, "largest_move_of_a_film_atom_Å": 0.06, "change_of_the_cell's_moment_μB": 3.9, "it_and_its_neighbours_Å": "Mn 0.00 0.00 -2.00; Cu 0.00 1.48 0.06; Cu 1.28 -0.74 0.06; Cu -1.28 -0.74 0.06; Cu -1.28 -2.22 -2.04; Cu -1.28 2.22 -2.04; Cu 2.56 0.00 -2.04; Cu -2.56 0.00 -2.04; Cu 1.28 -2.22 -2.04; Cu 1.28 2.22 -2.04; Cu 0.00 -1.48 -4.14; Cu -1.28 0.74 -4.14; Cu 1.28 0.74 -4.14"}}, {"site_under_the_outermost_atoms_Å": 4.1, "the_guest_lies": "in the site", "formation_energy_eV": {"rev-vdW-DF2": -3.43, "RPBE": -2.96, "BEEF-vdW": -2.98, "r²SCAN+rVV10": -3.36, "range": "0.47 eV, 15% of their mean size", "signs": "agree"}, "in_rev-vdW-DF2": {"move_off_the_site_Å": 0.02, "height_over_the_clean_face's_outermost_atoms_Å": -4.12, "nearest_neighbours_Å": {"Cu": [2.56, 2.56, 2.56, 2.56, 2.56, 2.56, 2.57, 2.57, 2.57, 2.57, 2.57, 2.57]}, "bader_charge_e": 0.54, "largest_move_of_a_film_atom_Å": 0.04, "change_of_the_cell's_moment_μB": 3.7, "it_and_its_neighbours_Å": "Mn 0.00 0.00 -4.12; Cu 1.28 -2.21 -4.13; Cu -1.28 -2.21 -4.13; Cu -2.56 0.00 -4.13; Cu 1.28 2.22 -4.13; Cu 2.56 0.00 -4.13; Cu -1.28 2.22 -4.13; Cu 0.00 1.48 -2.02; Cu 1.28 -0.74 -2.02; Cu -1.28 -0.74 -2.02; Cu 0.00 -1.48 -6.23; Cu -1.28 0.74 -6.23; Cu 1.28 0.74 -6.23"}}], "run_times": ["rev-vdW-DF2 single points on a crystal at several volumes in VASP (1 atoms): 406 s on 16 vCPUs (AMD EPYC).", "RPBE single points on a crystal at several volumes in VASP (1 atoms): 24 s on 16 vCPUs (AMD EPYC).", "BEEF-vdW single points on a crystal at several volumes in VASP (1 atoms): 333 s on 16 vCPUs (AMD EPYC).", "r²SCAN+rVV10 single points on a crystal at several volumes in VASP (1 atoms): 81 s on 16 vCPUs (AMD EPYC).", "a search with the learned potential PET-MAD, 4 runs (54 atoms): 42 to 51 s each on 16 vCPUs (AMD EPYC, Intel Xeon).", "rev-vdW-DF2 relaxation of a slab in VASP, with the learned potential PET-MAD choosing the steps, 5 runs (54 atoms): 520 to 1,828 s each on 16 vCPUs (AMD EPYC, Intel Xeon).", "rev-vdW-DF2 single point on a slab in VASP, with Bader's charges by critic2, 4 runs (54 atoms): 702 to 4,097 s each on 16 vCPUs (AMD EPYC, Intel Xeon).", "RPBE, BEEF-vdW and r²SCAN+rVV10 single points on a slab in VASP, 4 runs (54 atoms): 6,125 to 14,645 s each on 16 vCPUs (AMD EPYC, Intel Xeon).", "rev-vdW-DF2 test for spin in VASP (54 atoms): 940 s on 16 vCPUs (AMD EPYC).", "rev-vdW-DF2 relaxation of a molecule, and its single points in four functionals, in VASP, 2 runs (1 to 2 atoms): 132 to 882 s each on 16 vCPUs (AMD EPYC)."]}